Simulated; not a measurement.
{"formula": "TaVO4", "space_group": "I4_1md", "property": "lattice thermal conductivity", "of": {"temperature_K": 600}, "method": {"name": "the phonons' Boltzmann equation with three-phonon, four-phonon and isotope scattering but none by spins, and wave-like tunnelling between branches, on forces from r²SCAN+U", "program": "The DFT code, phono3py 4.13 and FourPhonon 1.3, with our own scripts for the force constants", "known_error": "In our test of r²SCAN near 300 K on 7 crystals with such strongly damped phonons, it was typically a factor of 1.4 from the measured value, and mostly too low. None of those was a metal or a magnet, or held hydrogen."}, "notes": ["Ta and V are ordered here on sites with like surroundings, over which a real sample may mix them at random. The conductivity is the ordered model's. Scattering by disorder is left out, so the disordered alloy's may be several times lower, above all where it mixes unlike masses.", "The conductivity is a mean over directions, for the perfect lattice as it is at 0 K, whether or not that survives to this temperature.", "The force constants were fitted to the forces in 118 randomly displaced supercells, with Born charges found by perturbation theory with PBEsol+U, on the crystal as relaxed in that, with a U of 2.4 eV on V.", "The forces are those of the ferromagnetic state that was calculated, at 0 K. Heat that the spins carry is left out, and so is their scattering of phonons. That scattering would lower the lattice's part, above all where the spins are disordered. In our test at 300 K, MnF₂, MnO and MnTe, and NiO and Fe₂O₃ with a U, came out at 0.7 to 1.4 times their measured conductivities, but Cr₂O₃ at 3.4 times.", "The strongest bonds set the cubic forces' share, which says little of a loosely held atom.", "The carriers' medians are weighted by the heat that each mode carries, and that of the free path needn't be the product of the other two. These medians follow whichever modes still carry the heat, so more scattering can raise them.", "Branches are counted from the lowest at each wavevector.", "The phonons' mesh has 686 wavevectors, and a listed mode's share of the heat is that of all its equivalent wavevectors together. The modes nearest Γ also stand for the longer waves that the mesh misses, so their shares, and those of the lowest frequencies, depend on the mesh.", "Tunnelling between branches is in the conductivity, and is left out of the shares of the heat and of the medians.", "The grains' walls are taken to scatter every phonon. The values by axis within one grain have the bulk crystal's tunnelling.", "An element's sites are numbered in the order in which the structure lists them.", "The heat capacity and the diffusivity too are the vibrations' alone.", "Wavevectors q are in the reciprocal axes of the conventional cell.", "The values leave out spin–orbit coupling.", "The remaining notes are on the crystal's structure and ground state.", "In our tests on oxides, the gap in r²SCAN with a U missed measured ones by 0.5 eV on average, and was about as often too wide as too narrow.", "r²SCAN+U can choose the wrong magnetic order, or give one to a crystal that really has none."], "caution": "Some of these results are doubtful; see the notes after them.", "values": {"conductivity_W_per_m_K": 5.3, "conductivity_by_axis_W_per_m_K": {"a": 5.4, "b": 5.4, "c": 5.2}, "isotopically_pure_conductivity_W_per_m_K": 5.3, "conductivity_in_100_nm_grains_W_per_m_K": 4.0, "conductivity_by_axis_within_one_100_nm_grain_W_per_m_K": {"a": 4.1, "b": 4.1, "c": 3.9}, "frequency_below_which_heat_is_carried_in_100_nm_grains_cm-1": {"50%": 77, "90%": 289}, "percent_of_heat_by_the_lowest_three_branches_in_100_nm_grains": 64, "lattice_thermal_diffusivity_mm2_per_s": 1.6, "isochoric_heat_capacity_MJ_per_m3_K": 3.44, "heat_carriers": {"median_free_path_nm": 20, "median_speed_km_per_s": 3.2, "median_lifetime_ps": 5.6, "percent_of_heat_capacity_that_carries_half_the_heat": 0.6}, "frequency_below_which_heat_is_carried_cm-1": {"50%": 70, "90%": 245}, "percent_of_heat_by_frequency_cm-1": {"0 to 50": 26, "50 to 100": 42, "100 to 150": 11, "150 to 200": 6, "200 to 250": 4, "250 to 300": 3, "300 to 350": 2, "over 350": 5}, "percent_of_heat_by_branch": {"1": 31, "2": 21, "3": 22, "4": 3, "5": 5, "6": 3, "7 to 36": 16}, "modes_that_carry_the_most_heat": [{"branch": 1, "at": "q = (1/7, 0, 0)", "equivalent_wavevectors": 4, "frequency_cm-1": 18, "speed_km_per_s": 2.5, "lifetime_ps": 160, "percent_of_heat": 6.7}, {"branch": 3, "at": "q = (0, 0, 1/7)", "equivalent_wavevectors": 2, "frequency_cm-1": 57, "speed_km_per_s": 7.1, "lifetime_ps": 25, "percent_of_heat": 5.0}, {"branch": 2, "at": "q = (1/7, 0, 0)", "equivalent_wavevectors": 4, "frequency_cm-1": 26, "speed_km_per_s": 3.5, "lifetime_ps": 48, "percent_of_heat": 4.1}, {"branch": 3, "at": "q = (1/7, 0, 1/7)", "equivalent_wavevectors": 8, "frequency_cm-1": 75, "speed_km_per_s": 6.5, "lifetime_ps": 7.3, "percent_of_heat": 3.9}, {"branch": 3, "at": "q = (1/7, 0, 0)", "equivalent_wavevectors": 4, "frequency_cm-1": 57, "speed_km_per_s": 7.5, "lifetime_ps": 8.6, "percent_of_heat": 3.4}, {"branch": 2, "at": "q = (1/7, 0, 1/7)", "equivalent_wavevectors": 8, "frequency_cm-1": 45, "speed_km_per_s": 4.0, "lifetime_ps": 16, "percent_of_heat": 3.1}, {"branch": 1, "at": "q = (1/7, 0, 1/7)", "equivalent_wavevectors": 8, "frequency_cm-1": 32, "speed_km_per_s": 2.8, "lifetime_ps": 27, "percent_of_heat": 2.6}, {"branch": 1, "at": "q = (1/7, 1/7, 1/7)", "equivalent_wavevectors": 8, "frequency_cm-1": 45, "speed_km_per_s": 3.3, "lifetime_ps": 19, "percent_of_heat": 2.4}], "heat_capacity_weighted_anharmonic_linewidth_percent_of_frequency": 4.1, "cubic_forces_at_classical_thermal_displacements_percent_of_harmonic": 21, "four_phonon_percent_of_heat_carrying_phonons_scattering": 11, "tunnelling_percent_of_conductivity": 14}, "structure": {"cell": {"a": 6.614, "c": 6.091}, "sites": [["Ta", "4a", 0, 0, 0], ["V", "4a", 0, 0, 0.4883], ["O", "8b", 0, 0.2991, 0.4809], ["O", "8b", 0, 0.3022, 0.9947]], "relaxed_in": "r²SCAN+U (U = 1 eV on V)", "starting_structure": "a calculated one from the Materials Project"}, "ground_state": {"method": "r²SCAN+U", "program": "dft", "energy_above_hull_meV_per_atom": 0, "magnetic_order": "ferromagnetic"}, "notes_on_the_results": {"notes": ["The conductivity would be 11% higher without four-phonon scattering, and 1% higher in the relaxation-time approximation.", "Our own correction for the longest sound waves, which phono3py's mesh samples poorly, gives 13% of the conductivity.", "Tunnelling isn't calculated again for the mean values without four-phonon scattering, with one isotope of each element and in grains, but is held at 0.76 W/(m K).", "By the fitted force constants, the lowest optical mode at Γ is 115 cm⁻¹, moving the atoms mostly perpendicular to c, with 47% of its kinetic energy on Ta, 27% on O (20% on O1) and 26% on V; and the lowest mode of the waves that double the cell, at the zone-boundary point q = (0, 0, 1), is 55 cm⁻¹, moving the atoms mostly perpendicular to c, with 86% of its kinetic energy on Ta.", "At 600 K its phonons are strongly damped. Heat then also shifts their frequencies, which is left out, and can change the value by a third or more.", "A separate calculation of its harmonic spectrum, by frozen waves, found no imaginary mode at its own wavevectors."]}, "run_times": {"this_property": ["Drawing of randomly displaced supercells: 2 s on 4 vCPUs (AMD EPYC).", "r²SCAN+U single point, 122 runs (spin-polarised): from 19 s (48 atoms, 2×2×2 k-mesh) to 1.9 min (60 atoms, 36 k-points) on 16 vCPUs, summing to 73 min.", "PBEsol+U single point, 5 runs (12 atoms, spin-polarised): from 6 s (4×4×4 k-mesh) to 14 s (7×7×7 k-mesh) on 4 vCPUs (AMD EPYC), summing to 49 s.", "PBEsol+U search for the lowest filling of the orbitals, 2 runs (12 atoms, 3×3×3 k-mesh, spin-polarised, light settings): 4 to 20 s each on 4 vCPUs (AMD EPYC).", "PBEsol+U relaxation (12 atoms, 4×4×4 k-mesh, spin-polarised, 6 steps): 14 s on 4 vCPUs (AMD EPYC).", "PBEsol+U single point with band energies, 3 runs (12 atoms, 7×7×7 k-mesh, spin-polarised): from 17 s (bands at 44 k-points) to 21 s (bands at 59 k-points) on 4 vCPUs (AMD EPYC), summing to 59 s.", "PBEsol+U DFPT permittivity and Born charges with their ground state (12 atoms, 192 k-points, 384-point k-mesh for the field's response in a reduced basis, 640-point k-mesh for the sum of the electric susceptibility, spin-polarised): 2.3 min on 16 vCPUs (AMD EPYC).", "phono3py and FourPhonon, phonon Boltzmann transport with three-phonon scattering and randomly sampled four-phonon processes, after a fit of force constants to given forces (12 atoms, 686 three-phonon q-points): 3.1 min on 16 vCPUs (Intel Xeon).", "Together these used 21 vCPU-hours."]}}